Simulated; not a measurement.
{"formula": "LaCr2C2", "space_group": "Fddd", "property": "orbital make-up of the electronic states", "method": {"name": "r²SCAN, with Löwdin's projections of the states", "program": "our DFT code", "known_error": "In our tests on 61 crystals, our DFT code and VASP agreed within 0.05 eV on a centre and 1 point on a share nine times in ten, but another choice of orbitals often changes a share by 10 to 60% of itself, and typically moves a centre by 0.1 eV, or by 0.3 for an early metal's d and 0.7 for a metal's p."}, "notes": ["Our DFT code projects the states on free atoms' orbitals, made orthogonal by Löwdin's method, and our own script averages over energy, so counts and shares are approximate.", "A shell's centre is the mean energy of the middle 80% of its filled states, over all its element's atoms, and its marks are the means around their 10% and 90% points. Its count includes its share of the bonds, so a formally empty shell has one too.", "Energies are from the Fermi level, and states are counted down to −12 eV, or −17 for La 5d, Cr 3d and C 2p. A shell may have gaps between its marks, so its centre is a mean and needn't be a level. Weight in a distant band can pull a mark far out, and the centre too.", "Densities of states are of both spins, and are converged to about 5%, except beside narrow peaks and in dips. Those at the Fermi level are averaged over about 0.1 eV, so beside a steep edge they take in its tail.", "The rest of the states lies in shells that aren't named, such as most elements' outer s, or in no orbital, as between the atoms. Most metals' empty p shells aren't projected on, so their neighbours' counts and shares take in part of that weight.", "The d shell of La is wide enough to take in part of the neighbours' states, so its weight in the filled states and at the Fermi level can be too high.", "The f shell of La is empty in the free atom, so its count is mixed in from other states, and its weight in the filled states and at the Fermi level depends much on the projection.", "The remaining notes are on the crystal's structure and ground state.", "r²SCAN puts the magnetic metals Cr, Fe and Co too low in energy beside many of their compounds, so one that has been made can seem unstable, most of all where that element is among its competing phases.", "r²SCAN can give a metal moments that are too large, or that the real one lacks, and can choose the wrong order."], "structure": {"origin_choice": 2, "cell": {"a": 6.459, "b": 8.906, "c": 9.234}, "sites": [["La", "8a", 0.125, 0.125, 0.125], ["Cr", "16g", 0.125, 0.125, 0.4913], ["C", "16f", 0.125, 0.4335, 0.125]], "relaxed_in": "r²SCAN", "starting_structure": "a calculated one from the Alexandria database"}, "values": {"filled_shells": {"La 5d": {"electrons_per_atom": 2.1, "centre_eV": null, "lower_mark_eV": null, "upper_mark_eV": -0.5}, "La 4f": {"electrons_per_atom": 0.2, "centre_eV": -2.1, "lower_mark_eV": -6.1, "upper_mark_eV": -0.3}, "Cr 3d": {"electrons_per_atom": 4.9, "centre_eV": -2.36, "lower_mark_eV": -5.9, "upper_mark_eV": -0.5}, "C 2p": {"electrons_per_atom": 3.3, "centre_eV": -3.54, "lower_mark_eV": -5.0, "upper_mark_eV": -1.8}}, "states_at_the_fermi_level_per_eV_per_atom": 0.41, "mean_states_per_eV_per_atom_in_ranges_from_the_fermi_level": {"−1.5 to 0 eV": 0.69, "−0.3 to 0 eV": 0.5, "0 to 0.3 eV": 0.36, "0 to 1.5 eV": 0.62}, "shares_at_the_fermi_level_percent": {"Cr 3d": 68, "La 5d": 14, "C 2p": 10, "La 4f": 3, "the rest": 5}, "states_at_the_fermi_level_per_eV_per_atom_of_its_element": {"La 5d": 0.3, "La 4f": 0.062, "Cr 3d": 0.7, "C 2p": 0.1}}, "ground_state": {"method": "r²SCAN", "program": "our DFT code", "energy_above_hull_meV_per_atom": 94, "magnetic_order": "antiferromagnetic"}, "notes_on_the_results": {"notes": ["Part of La 5d lies far down, among the s bands, which pull its lower mark down to −9.9 eV, and can pull its centre too, which comes out at −3.18 eV, so neither is given as a value.", "Within 1.5 eV of the Fermi level the density of states, per eV and atom and averaged over about 0.1 eV, is highest (1.07) at −1.10 eV. It stays above half of that from −1.33 to −0.93 eV. Within 1.5 eV of the Fermi level it is lowest (0.37) at +0.10 eV."]}, "run_times": {"this_property": ["Our DFT code, r²SCAN single point with density of states (10 atoms, 8×8×8 k-mesh, 15×15×15 k-mesh for the density of states, spin-polarised): 1.8 min on 16 vCPUs (Intel Xeon)."]}}